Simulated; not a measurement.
{"formula": "Sb5O7I", "space_group": "P2_1/c", "property": "relaxed structure and ground state", "method": {"name": "optB88-vdW", "program": "VASP 6.6.1", "in_general": "The crystal is relaxed with density functional theory in VASP, a plane-wave PAW code, using optB88-vdW, a nonlocal van der Waals functional, with spin. DFT starts from a learned potential's guess (PET-MAD or PET-OMat) where that lies near the starting structure, and from the starting structure too where the guess goes far. A few collinear magnetic orders are tried wherever a moment survives, and the relaxation keeps the starting symmetry unless such an order lowers it. All this is at 0 K, for perfectly ordered crystals, without zero-point energy, spin–orbit coupling or a Hubbard U. VASP gives the energies, forces and stresses, and our own optimiser moves the atoms and the cell, with the stress corrected for the finite cutoff.", "caveats": ["Spin–orbit coupling, which is left out, may narrow this gap. In our tests on 207 iodides, pooled over methods from PBE and r²SCAN to hybrids and G₀W₀, it took 0.2 eV off the gap in the median, and up to 0.5."]}, "structure": {"cell": {"a": 6.858, "b": 12.713, "c": 13.588, "beta": 121.27}, "sites": [["Sb", "4e", 0.0411, 0.2366, 0.0952], ["Sb", "4e", 0.3304, 0.2408, 0.4327], ["Sb", "4e", 0.3293, 0.548, 0.0818], ["Sb", "4e", 0.3274, 0.545, 0.572], ["Sb", "4e", 0.3433, 0.7431, 0.2568], ["O", "4e", 0.0148, 0.6099, 0.5024], ["O", "4e", 0.1026, 0.6697, 0.0441], ["O", "4e", 0.3386, 0.2483, 0.5864], ["O", "4e", 0.3909, 0.6681, 0.4942], ["O", "4e", 0.4544, 0.6284, 0.7174], ["O", "4e", 0.4739, 0.6145, 0.0012], ["O", "4e", 0.4733, 0.1395, 0.2772], ["I", "4e", 0.0409, 0.0058, 0.7452]], "relaxed_in": "optB88-vdW", "starting_structure": "a measured one from the Crystallography Open Database", "before_relaxation": {"space_group": "P2_1/c", "cell": {"a": 6.772, "b": 12.726, "c": 13.392, "beta": 120.1}, "sites": [["Sb", "4e", 0.0404, 0.2379, 0.0939], ["Sb", "4e", 0.3243, 0.2419, 0.4316], ["Sb", "4e", 0.3278, 0.5523, 0.0819], ["Sb", "4e", 0.3326, 0.5504, 0.5758], ["Sb", "4e", 0.3494, 0.7447, 0.2619], ["O", "4e", 0.0258, 0.6164, 0.5074], ["O", "4e", 0.0916, 0.6661, 0.0389], ["O", "4e", 0.3351, 0.2486, 0.5853], ["O", "4e", 0.4076, 0.6659, 0.4989], ["O", "4e", 0.4617, 0.6346, 0.7175], ["O", "4e", 0.4736, 0.62, 0.0048], ["O", "4e", 0.4847, 0.141, 0.2787], ["I", "4e", 0.0305, 0.0048, 0.746]]}}, "values": {"volume_Å3_per_atom": 19.47, "density_g_per_cm3": 5.56, "formation_energy_eV_per_atom": -1.341, "band_gap_eV": 2.5, "least_direct_gap_eV": 2.5, "magnetic_order": "none"}, "measured": ["Measured at an unlisted temperature: a = 6.772 Å, b = 12.726 Å, c = 13.392 Å and β = 120.10° (Krämer, Acta Crystallographica B 31, 234, 1975; COD 2106366). The relaxed volume is 1.4% larger. In the measured cell, the relaxed fractional coordinates put every atom within 0.11 Å of its measured place."], "notes_on_the_results": {"notes": ["Relaxed Sb₅O₇I: space group P2_1/c, 52 atoms in the primitive cell, 19.47 Å³ per atom, 5.56 g/cm³", "Neighbours: Sb1 and Sb4 have 4 O (3 at 1.99 to 2.11 and 1 at 2.70 to 2.82 Å) [SbO₃ trigonal pyramid; more O from 2.97 Å]. Sb2 and Sb3 have 3 O at 1.98 to 2.06 Å [SbO₃ trigonal pyramid]. Sb5 has 4 O (3 at 1.99 to 2.12 and 1 at 2.64 Å) [SbO₃ trigonal pyramid]. O1 and O4 have 3 Sb (2 at 1.99 to 2.06 and 1 at 2.70 to 2.82 Å, the nearest two 116 to 126° apart). O2 has 3 Sb (1 at 2.01, 1 at 2.06 and 1 at 2.64 Å, the nearest two 128° apart). O3 has 3 Sb (1 at 2.06, 1 at 2.11 and 1 at 2.12 Å). O5, O6 and O7 have 2 Sb at 1.98 to 2.04 Å (113 to 132° apart). I has 4 O at 3.58 to 3.72 Å. The shortest Sb–Sb distance is 3.39 Å.", "The strongest bonds, judged by their lengths, form layers and single I atoms, and the shortest contact between those is O–O at 2.80 Å. That joins two of one kind of part, and not parts of different kinds.", "Formation energy: −1.341 eV per atom, from rhombohedral Sb (space group R-3m), O₂ molecules and solid I₂ (space group Cmce).", "Magnetism: no moments survive from a start with parallel spins.", "Band gap (optB88-vdW): 2.50 eV, direct, at Γ. Spin–orbit coupling, which is left out, may narrow this gap. In our tests on 207 iodides, pooled over methods from PBE and r²SCAN to hybrids and G₀W₀, it took 0.2 eV off the gap in the median, and up to 0.5."]}, "run_times": {"this_calculation": ["The learned potential PET-MAD, first guess at the structure, which DFT may not use (52 atoms): 21 s on 4 vCPUs (AMD EPYC).", "VASP, optB88-vdW single point (52 atoms, 6 k-points, spin-polarised, light settings): 17 min on 32 vCPUs (AMD EPYC).", "The learned potential PET-OMat, finite-difference Hessian to precondition DFT's relaxation, 2 runs (52 atoms): 18 to 26 s each on 4 vCPUs (AMD EPYC).", "VASP, optB88-vdW relaxation, 2 runs (52 atoms): 51 min (6 k-points, 7 steps) and 81 min (24 k-points, 3 steps) on 32 vCPUs.", "VASP, optB88-vdW single point with band energies (52 atoms, 12 k-points, bands at 66 k-points): 92 min on 32 vCPUs (Intel Xeon).", "Together these used 129 vCPU-hours."]}}